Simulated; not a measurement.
{"formula": "ZnAlAsS", "space_group": "R3m", "property": "point defect", "of": {"defect": "interstitial H"}, "method": {"name": "HSE06 supercell at one k-point, with the atoms held where r²SCAN left them after a search in PBEsol, and corrected for its size", "program": "VASP 6.6.1, with our DFT code for the band gap and the permittivities, and pydefect 0.10.1 for the correction", "known_error": "Hydrogen's levels were 0.09 eV from measured ones on average in eight semiconductors."}, "notes": ["Charges from +1 to −1 were calculated, in a supercell of 48 atoms whose images lie 10.4 Å apart. There, at one mean-value k-point, away from Γ, VASP relaxed eleven defect structures with PBEsol, and then, with r²SCAN, the best at each charge that the defect held. A relaxation stops, often at its first step in the second functional, once it is predicted to gain under 4 meV more in the first or 8 meV in the second, and that gain is counted. One that runs out of steps may have up to 50 meV left. The size correction (after Kumagai and Oba) uses a static permittivity of 9.5 to 9.9 by axis.", "Only its likeliest places were calculated, so a lower one may have been missed. Only the nearest neighbours are listed, so longer bonds may be left out.", "The remaining notes are on the crystal's structure and ground state.", "The gap in r²SCAN is typically 20 to 30% too narrow, by our tests."], "structure": {"cell": {"a": 3.932, "c": 19.068}, "sites": [["Zn", "3a", 0, 0, 0], ["Al", "3a", 0, 0, 0.4972], ["As", "3a", 0, 0, 0.8733], ["S", "3a", 0, 0, 0.3762]], "relaxed_in": "r²SCAN", "starting_structure": "a calculated one from the Alexandria database"}, "values": {"host_band_gap_eV": 2.27, "stable_charges": [1, -1], "transition_levels": [{"charges": "+1/-1", "above_valence_band_eV": 1.13, "below_conduction_band_eV": 1.14}]}, "ground_state": {"method": "r²SCAN", "program": "our DFT code", "energy_above_hull_meV_per_atom": 3, "magnetic_order": "none"}, "notes_on_the_results": {"notes": ["VASP then ran HSE06 on four of the defect's structures and on the perfect cell, with the atoms held. Those are the states that were stable in r²SCAN or might become so, and the hybrid hasn't tested any other charge. The valence-band top is the perfect cell's highest level, moved by r²SCAN's step from its k-point to the true top, and the gap of 2.3 eV is HSE06's by our DFT code.", "As the Fermi level rises through the gap, the defect's charge goes from +1 to −1. (+1/−1) lies 1.13 eV above the valence-band top and 1.14 eV below the conduction-band bottom. It takes more than one electron at once (negative U), and there the charge 0 lies 0.49 eV higher.", "Counting from the valence-band top, the study from r²SCAN's energies, in the same gap, has (+1/−1) at 1.07 eV.", "At a charge of +1, it has 1 As at 1.54 Å and 1 Al at 1.77 Å. At a charge of −1, it has 1 Zn at 1.83 Å and 1 Al at 1.84 Å."]}, "run_times": {"this_property": ["Our DFT code, r²SCAN single point (4 atoms, 108 k-points): 5 s on 4 vCPUs (AMD EPYC).", "Our DFT code, HSE06 single point (4 atoms, 108 k-points): 8 s on 16 vCPUs (AMD EPYC).", "Our DFT code, r²SCAN single point with band energies (4 atoms, 256 k-points, bands at 4 k-points): 6 s on 4 vCPUs (AMD EPYC).", "Our DFT code, r²SCAN DFPT Γ-point phonons, permittivity and Born charges with their ground state (4 atoms, 196 k-points, further k-points of its own for the field's response): 27 s on 4 vCPUs (AMD EPYC).", "pydefect, finite-size charge corrections, 21 runs: 2 to 4 s each on 4 vCPUs, summing to 52 s.", "Its runs, timed or not, include those on the perfect crystal, and the semilocal search for the defect's structures."]}}